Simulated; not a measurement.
{"formula": "Ti2P", "space_group": "P-62m", "property": "plasma frequency and Fermi velocity", "method": {"name": "r²SCAN", "program": "The DFT code and BoltzTraP2 26.3.1", "known_error": "In our tests on 28 metals, its plasma frequencies missed the measured ones by 13% in the median and were mostly too high, most of all in the magnets Fe and FeSn, at 1.7 and 2.6 times the measured."}, "notes": ["BoltzTraP2 interpolated the bands from 336 irreducible k-points. The sums over the Fermi surface are at 300 K, without spin–orbit coupling. The plasma frequency is Drude's, unscreened. All electrons are taken to have one mean free path λ, which isn't calculated. Correlations that make electrons heavier are left out.", "The remaining notes are on the crystal's structure and ground state.", "A real form can lie above another if it is made at high pressure or temperature. DFT can also misrank two forms, as r²SCAN puts rutile above anatase, and hcp Co above bcc."], "caution": "The crystal's structure or ground state is in some doubt; see the notes after the results.", "structure": {"cell": {"a": 6.6, "c": 3.505}, "sites": [["Ti", "3f", 0.4079, 0, 0], ["Ti", "3g", 0.7462, 0, 0.5], ["P", "1a", 0, 0, 0], ["P", "2d", "1/3", "2/3", 0.5]], "relaxed_in": "r²SCAN", "starting_structure": "a calculated one from the Materials Project"}, "values": {"plasma_frequency_eV": 2.23, "rms_fermi_velocity_1e5_m_per_s": 1.81, "resistivity_times_mean_free_path_1e-16_ohm_m2": 20.9, "lowest_plasma_frequency_eV": 1.94, "highest_plasma_frequency_eV": 2.37, "resistivity_times_mean_free_path_along_best_axis_1e-16_ohm_m2": 19.9, "resistivity_times_mean_free_path_along_worst_axis_1e-16_ohm_m2": 23.3}, "ground_state": {"method": "r²SCAN", "program": "dft", "energy_above_hull_meV_per_atom": 13, "magnetic_order": "none"}, "notes_on_the_results": {"notes": ["The plasma frequency is 2.37 eV in the ab plane and 1.94 along c, with a root mean square of 2.23.", "The resistivity times λ is 19.9 × 10⁻¹⁶ Ω m² in the ab plane and 23.3 along c, with a harmonic mean of 20.9.", "The remaining notes are on the crystal's structure and ground state.", "The crystal lies 13 meV per atom above another structure of this formula, one from OQMD in space group Pnma."]}, "run_times": {"this_property": ["r²SCAN single point with band energies, 2 runs (9 atoms, 396 k-points): 17 s (bands at 56 k-points) and 25 s (bands at 140 k-points) on 4 vCPUs (Intel Xeon).", "r²SCAN single point with band energies, 3 runs (9 atoms, 396 k-points): from 9 s (bands at 320 k-points) to 11 s (bands at 336 k-points) on 16 vCPUs (AMD EPYC), summing to 31 s.", "BoltzTraP2, band interpolation and Boltzmann transport, 3 runs (9 atoms, 6 bands): from 4 s (56 irreducible k-points) to 7 s (336 irreducible k-points) on 4 vCPUs (AMD EPYC), summing to 15 s.", "Together these used 12 vCPU-minutes."]}}